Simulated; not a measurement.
{"property": "migration barrier of a dopant or an impurity", "host": "NiSi", "host_structure": "orthorhombic", "guest": "Ge", "defect": "Ge on a site of Ni, paired with a vacancy of Ni", "definition": "The highest point of the lowest path that was found on which the guest can travel without end in at least one direction, counted from the defect's lowest form (a form is a relaxed local minimum). As for diffusion in equilibrium, the path needn't pass through that form, though a guest that starts there has to get out of it first. In r²SCAN that form isn't the plain pair here, but the same atoms rearranged: Ge 0.4 Å from a site of Si, with a site of Ni empty 2.3 Å from its own, and a host atom on another element's site. Only paths on which the vacancy stays within 4.3 Å of the guest's site count, so the path has any way that the vacancy needs round the guest as well as their exchange. At most one host atom may be on a site of another element, and it has to stay near the guest. It leaves out the energy to form the vacancy.", "method": "Plane-wave PAW DFT in our DFT code, on the host's r²SCAN lattice, with the supercell fixed and all atoms free. Forms were relaxed from many starts and joined by climbing-image elastic bands, in r²SCAN at 420 eV, in 96 sites with 2×2×2 k-points. In all it took 62 relaxations and 93 bands in r²SCAN. r²SCAN's barrier is from single points on the deciding structures, at 520 eV with 4×4×4 k-points. It has no spin polarisation. There is no zero-point, thermal, spin–orbit or added dispersion term.", "known_errors": "r²SCAN missed 10 measured activation energies of solutes in Cu and Al by 0.23 eV on average (at worst 0.56 too low). No other host was checked. The search can miss a lower form or path. A second one, with other random starts and twice the effort, moved 3 of 97 barriers by over 0.1 eV. VASP, on the same structures, came within 0.02 eV of 18 r²SCAN barriers of closed-shell defects in hosts with a gap, on average, and 0.11 at worst.", "migration_barrier_eV": {"r2SCAN": 2.33}, "r2SCAN_barrier_is_for_travel": "along [0 1 0]", "highest_hop_in_which_the_guest_moves": {"top_over_the_lowest_form_eV": {"r2SCAN": 1.48}, "top_over_its_own_lower_end_in_r2SCAN_as_relaxed_eV": 1.06}, "directions": {"about": "These are r²SCAN's as relaxed, and those by extent count from form A. Directions and planes are in the conventional cell, and stand for their equivalents, which together may span more dimensions than one path does. All but the lowest had a lighter search, and so are upper bounds.", "r2SCAN_barriers_by_extent_of_travel_eV": {"along [0 1 0]": 2.31, "within the (0 0 1) plane": 2.51, "in all three dimensions": 2.59}, "r2SCAN_top_of_the_lowest_path_over_the_lowest_pair_with_no_antisite_eV": 2.04}, "path": {"about": "Structures and energies here are r²SCAN's as relaxed, before the final single points, and energies count from form A. A letter stands for all of a form's copies by symmetry, and a hop may be taken either way. Up to five of the lowest forms are listed, with those on the path. Other atoms than those named may lie well off their sites.", "forms": {"A": {"r2SCAN_energy_eV": 0.0, "is": "Ge 0.4 Å from a site of Si, with a site of Ni empty 2.3 Å from its own, and a host atom on another element's site. Nearest to the guest are 4 Ni at 2.30 to 2.51 Å and 2 Si at 2.59 to 2.62 Å."}, "B": {"r2SCAN_energy_eV": 0.02, "is": "Ge 0.4 Å from a site of Si, with a site of Ni empty 2.3 Å from its own, and a host atom on another element's site. Nearest to the guest are 4 Ni at 2.33 to 2.50 Å and 2 Si at 2.56 to 2.74 Å."}, "C": {"r2SCAN_energy_eV": 0.03, "is": "Ge 0.3 Å from a site of Si, with a site of Ni empty 2.4 Å from its own, and a host atom on another element's site. Nearest to the guest are 4 Ni at 2.24 to 2.58 Å and 3 Si at 2.48 to 2.59 Å."}, "D": {"r2SCAN_energy_eV": 0.27, "is": "Ge on a site of Ni, with a site of Ni empty 3.9 Å from its own. Nearest to the guest are 6 Si at 2.44 to 2.65 Å and 4 Ni at 2.55 to 2.77 Å."}, "E": {"r2SCAN_energy_eV": 0.34, "is": "Ge on a site of Ni, with a site of Ni empty 2.6 Å from its own. Nearest to the guest are 3 Si at 2.39 to 2.42 Å, 1 Ni at 2.53 Å, 3 Si at 2.62 to 2.64 Å and 2 Ni at 2.88 Å."}, "F": {"r2SCAN_energy_eV": 0.4, "is": "Ge on a site of Ni, with a site of Ni empty 2.7 Å from its own. Nearest to the guest are 6 Si at 2.43 to 2.59 Å and 3 Ni at 2.57 to 2.66 Å."}, "G": {"r2SCAN_energy_eV": 1.34, "is": "Ge on a site of Ni, with a site of Ni empty 2.6 Å from its own. Nearest to the guest are 1 Ni at 2.28 Å, 6 Si at 2.34 to 2.70 Å and 2 Ni at 2.52 to 2.70 Å."}}, "hops": [{"hop": 1, "between": ["E", "G"], "largest_moves": "Ni by 1.9 Å", "r2SCAN_energies_along_it_eV": [0.34, 0.56, 1.53, 2.06, 1.87, 1.68, 1.49, 1.36]}, {"hop": 2, "between": ["F", "G"], "largest_moves": "Ni by 2.3 Å", "r2SCAN_energies_along_it_eV": [0.4, 0.56, 1.2, 2.01, 2.31, 1.94, 1.53, 1.34], "is_the_highest": true}, {"hop": 3, "between": ["F", "F"], "largest_moves": "Ge by 2.7 Å", "r2SCAN_energies_along_it_eV": [0.4, 0.63, 1.24, 1.46, 1.32, 0.94, 0.56, 0.4]}], "a_sequence_of_hops_that_repeats": [1, 2, 3, 2, 1], "at_the_highest_saddle": "Nearest to the guest are 2 Ni at 2.30 to 2.47 Å, 6 Si at 2.39 to 2.69 Å and 1 Ni at 2.74 Å.", "r2SCAN_top_of_the_lowest_path_found_that_passes_through_A_as_relaxed_eV": 2.51}, "r2SCAN_as_relaxed_by_sites_in_the_supercell_eV": {"96": 2.31}, "structures": {"about": "The cells are the host's r²SCAN ones. The atoms are those within 4.5 Å of the guest, in Å from it, as r²SCAN relaxed them. The saddle needn't lie beside the lowest form.", "space_group": "Pnma (62)", "conventional_cell_ang": [[5.101, 0.0, 0.0], [0.0, 3.352, 0.0], [0.0, 0.0, 5.566]], "supercell_ang": [[0.0, 0.0, -11.131], [0.0, -10.057, -5.566], [-10.202, 0.0, -5.566]], "lowest_form": ["Ge 0.00 0.00 0.00", "Ni -1.67 -1.55 -0.30", "Ni 0.97 1.86 -0.99", "Ni -1.57 0.17 1.87", "Ni -1.62 1.89 -0.28", "Si 1.77 -1.62 0.98", "Si 0.89 0.17 2.46", "Si -0.60 -1.51 -2.40", "Si 1.81 1.98 1.18", "Si -2.56 0.18 -1.53", "Si 2.56 0.19 -1.55", "Si -0.02 -3.11 0.26", "Ni 0.87 0.23 -3.06", "Si -0.75 1.87 -2.48", "Si -0.01 3.54 0.29", "Si -0.78 -1.59 3.14", "Si -0.78 1.96 3.12", "Si -3.30 -1.48 1.26", "Ni 3.35 0.16 1.85", "Ni 3.54 -1.47 -0.31", "Si -3.27 1.84 1.25", "Ni 3.51 1.87 -0.28", "Ni -1.69 -3.18 1.81", "Ni -1.67 0.15 -3.72", "Ni 0.86 -3.16 2.50", "Si 2.49 -3.13 -1.49", "Ni -1.70 3.56 1.81", "Si -2.57 -3.18 -1.57", "Ni 0.85 3.59 2.51"], "highest_saddle": ["Ge 0.00 0.00 0.00", "Ni -2.03 1.03 -0.32", "Si -0.98 -1.69 1.37", "Ni 2.39 0.16 0.59", "Si 1.70 -1.66 -0.74", "Si 0.93 0.17 2.40", "Si -0.91 2.02 1.37", "Si 1.55 1.97 -0.76", "Si -1.41 0.21 -2.29", "Ni -0.03 -1.60 -2.23", "Ni 0.00 -3.22 -0.05", "Si 0.83 0.23 -3.40", "Ni 0.02 3.57 -0.03", "Si -3.40 -1.31 -0.65", "Si 3.40 0.15 -1.56", "Ni -0.12 -1.55 3.48", "Si -1.70 -3.17 -1.55", "Ni -0.11 1.89 3.47", "Ni 2.44 -1.55 2.74", "Si 0.85 -3.23 2.18", "Ni -2.59 -3.09 0.61", "Ni 2.47 -1.51 -2.87", "Ni 2.45 1.87 2.72", "Ni 2.54 -3.21 0.65", "Si -1.65 3.49 -1.57", "Ni 2.47 1.81 -2.84", "Ni -2.66 -1.56 2.83", "Ni -2.63 -1.58 -2.89", "Si 0.88 3.57 2.17", "Ni -2.67 1.88 2.78", "Ni -2.59 3.44 0.63", "Ni -2.74 1.93 -2.79", "Si -1.72 0.18 4.01", "Ni 2.54 3.53 0.62", "Si -3.90 1.97 -0.62"]}, "warnings_in_any_run_including_those_set_aside": {"cutoff_below_recommended": "The cutoff of 420 eV is below the recommended 500 eV.", "neb_end_point": "The last end point is at least 0.996 eV higher than another geometry on the same side of the energy maximum, so the barrier from this end point is underestimated."}, "run_times": ["a stretch of the search, which is many r²SCAN relaxations and elastic bands, in our DFT code, 8 runs (95 atoms): 552 to 6,297 s each on 16 vCPUs (AMD EPYC).", "r²SCAN single point, at the higher cutoff and on the finer mesh, in our DFT code, 10 runs (95 atoms): 147 to 219 s each on 16 vCPUs (AMD EPYC)."]}